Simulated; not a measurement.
{"formula": "Cr3Ti4(PO4)6", "space_group": "P-1", "property": "Bader charges", "method": {"name": "r²SCAN+U (U = 1 eV on Cr and 1.4 eV on Ti), with Bader's analysis of the density", "program": "our DFT code", "known_error": "In our tests on over 100 crystals, our DFT code's and VASP's mean charges of an element differed by 0.01 e in the median, and by about 0.3 e at most, in perchlorates, where our DFT code's match a calculation with all the electrons."}, "notes": ["Sites are numbered by element in the order of the structure's list, and are given only where an element's atoms differ by 0.05 e or more.", "A Bader charge is not an oxidation state: in a salt it's usually smaller, and in an alloy it also counts how the atoms share the space.", "Our own script averages the atoms' charges, and gives any maximum of the density on a bond between two like atoms of a non-metal or metalloid to those atoms.", "The remaining notes are on the crystal's structure and ground state.", "In our tests on oxides, the gap in r²SCAN with a U missed measured ones by 0.5 eV on average, and was about as often too wide as too narrow.", "r²SCAN+U can choose the wrong magnetic order, or give one to a crystal that really has none."], "values": {"mean_charges_e": {"Cr": 1.55, "Ti": 2.14, "P": 3.89, "O": -1.52}, "charges_of_unlike_sites_e": {"Cr1": 1.59, "Cr2": 1.54, "O1": -1.53, "O2": -1.53, "O3": -1.55, "O4": -1.53, "O5": -1.53, "O6": -1.53, "O7": -1.49, "O8": -1.53, "O9": -1.55, "O10": -1.53, "O11": -1.47, "O12": -1.52}, "mean_basin_volumes_Å3": {"Cr": 11.6, "Ti": 8.4, "P": 2.8, "O": 14.2}}, "structure": {"cell": {"a": 6.38, "b": 8.105, "c": 9.475, "alpha": 105.95, "beta": 106.82, "gamma": 101.64}, "sites": [["Cr", "1a", 0, 0, 0], ["Cr", "2i", 0.2589, 0.8023, 0.2663], ["Ti", "2i", 0.0365, 0.7079, 0.5176], ["Ti", "2i", 0.3887, 0.4584, 0.1202], ["P", "2i", 0.1012, 0.5997, 0.84], ["P", "2i", 0.2259, 0.1412, 0.7698], ["P", "2i", 0.4107, 0.2412, 0.3784], ["O", "2i", 0.0241, 0.1924, 0.6714], ["O", "2i", 0.0823, 0.5583, 0.666], ["O", "2i", 0.1247, 0.7914, 0.9266], ["O", "2i", 0.1167, 0.5286, 0.1618], ["O", "2i", 0.1988, 0.9452, 0.698], ["O", "2i", 0.2221, 0.189, 0.9398], ["O", "2i", 0.2601, 0.2958, 0.471], ["O", "2i", 0.308, 0.5415, 0.9228], ["O", "2i", 0.3011, 0.048, 0.2625], ["O", "2i", 0.3498, 0.7284, 0.5025], ["O", "2i", 0.4341, 0.3611, 0.2793], ["O", "2i", 0.4567, 0.2581, 0.7746]], "relaxed_in": "r²SCAN+U (U = 1 eV on Cr and 1.4 eV on Ti)", "starting_structure": "a calculated one from the Materials Project"}, "ground_state": {"method": "r²SCAN+U", "program": "our DFT code", "energy_above_hull_meV_per_atom": 21, "magnetic_order": "antiferromagnetic"}, "run_times": {"this_property": ["Our DFT code, r²SCAN+U single point with Bader charges (74 atoms, 48 k-points, spin-polarised): 5.8 min on 16 vCPUs (AMD EPYC)."]}}